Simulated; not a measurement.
{"formula": "La3RhGa", "space_group": "C2/m", "property": "electric field gradients and quadrupole couplings", "method": {"name": "r²SCAN", "program": "dft", "known_error": "These runs use the DFT code's usual PAW data, as the ground state did."}, "notes": ["The gradients are for atoms at rest. Vzz is the tensor's principal value of largest size. A coupling is the size of eQVzz/h, for the isotope's tabulated quadrupole moment Q (Stone, IAEA, INDC(NDS)-0833, 2021). A site's number counts its element's sites in the structure's order.", "At La1, La2, La3 and Rh, a coarser mesh of k-points may change the gradient by up to a quarter, or by 0.04 × 10²¹ V/m² where it is small.", "The gradients are those of the magnetic state, whose order, uneven filling of the orbitals or slight distortion can give a site a gradient or an asymmetry that the structure's symmetry forbids. Where it makes a site's atoms differ, the largest is given. An NQR line leaves out the hyperfine field of that order, which would split it."], "caution": "Some of these results are doubtful; see the notes after them.", "structure": {"cell": {"a": 14.794, "b": 4.542, "c": 10.199, "beta": 122.2}, "sites": [["La", "4i", 0.095, 0, 0.4416], ["La", "4i", 0.3364, 0, 0.1794], ["La", "4i", 0.3678, 0, 0.8071], ["Rh", "4i", 0.2753, 0, 0.4204], ["Ga", "4i", 0.0655, 0, 0.931]], "relaxed_in": "r²SCAN", "starting_structure": "a calculated one from the Alexandria database"}, "values": {"sites": {"La1": {"Vzz_1e21_V_per_m2": 11.7, "asymmetry": 0.94, "isotope": "139La", "quadrupole_coupling_size_MHz": 58.5, "highest_NQR_line_MHz": 11.4}, "La2": {"Vzz_1e21_V_per_m2": -10.1, "asymmetry": 0.9, "isotope": "139La", "quadrupole_coupling_size_MHz": 50.1, "highest_NQR_line_MHz": 9.8}, "La3": {"Vzz_1e21_V_per_m2": -8.72, "asymmetry": 0.82, "isotope": "139La", "quadrupole_coupling_size_MHz": 43.4, "highest_NQR_line_MHz": 8.63}, "Rh": {"Vzz_1e21_V_per_m2": 3.88, "asymmetry": 0.91}, "Ga": {"Vzz_1e21_V_per_m2": 6.25, "asymmetry": 0.3, "Vzz_axis": "towards a neighbouring Ga", "isotope": "69Ga", "quadrupole_coupling_size_MHz": 25.8, "highest_NQR_line_MHz": 13.1}}}, "ground_state": {"method": "r²SCAN", "program": "dft", "energy_above_hull_meV_per_atom": 78, "magnetic_order": "ferrimagnetic", "kind_of_order_is_decided_in_this_method": false}, "notes_on_the_results": {"notes": ["By Löwdin's projections in the DFT code, Ga's p orbital along the axis of Vzz holds 0.70 electrons, and the two across it 0.83 each on average. These counts move charge from anions to cations, so they compare only between sites with like neighbours, and to about 0.03 electron. In our tests an imbalance of under 0.2 electron followed the gradient poorly.", "Where the asymmetry is near 1, Vzz's sign and axis say little.", "The remaining notes are on the crystal's structure and ground state.", "The magnetic order is undecided, since a rougher run with opposed spins, which are slight within the atomic spheres, ended near or below parallel spins and wasn't followed up. DFT often gives a metal weak moments that the real one lacks, so this one's may not be real."]}, "run_times": {"this_property": ["r²SCAN single point with electric field gradients (10 atoms, 1,344 k-points, spin-polarised): 8.7 min on 16 vCPUs (Intel Xeon).", "r²SCAN single point with electric field gradients on a coarser k-mesh as a check (10 atoms, 735 k-points, spin-polarised): 5.8 min on 16 vCPUs (Intel Xeon).", "r²SCAN single point, 2 runs (10 atoms, 300 k-points, spin-polarised): 3.1 to 3.8 min each on 16 vCPUs (Intel Xeon).", "Together these used 5.7 vCPU-hours."]}}